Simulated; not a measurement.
{"formula": "Nb2MoRu5B2", "space_group": "P4/mbm", "property": "relaxed structure and formation energy", "method": {"name": "r²SCAN", "program": "dft", "known_error": "On alloys and other crystals with few anions or none in our tests, it missed measured formation enthalpies by 0.05 eV per atom and volumes by 1.5% on average. Its competing phases and elements may have used any of our builds. Put on one zero, their energies agreed within 0.13 meV per atom in nine of ten, but about one magnetic run in fifty ended in another state."}, "notes": ["A learned potential took the relaxation's first steps, and DFT finished it. No distortion of lower symmetry was looked for, except any that an order of spins or orbitals brings, so the crystal may be unstable against one.", "The hull is built from a list of measured and predicted phases of these elements, in the same method. Most of those were relaxed by a learned potential and then loosely by DFT, which in a few left the potential's cell as it was.", "In our tests the cohesive energies of 22 transition metals missed by 0.4 eV per atom on average, and a compound carries its elements' errors in proportion.", "The states at the Fermi level are averaged over about 0.1 eV.", "A label such as Ru1 counts that element's sites, in the structure's order.", "Our list of phases has no other structure of this formula, so none was compared."], "structure": {"cell": {"a": 9.438, "c": 2.937}, "sites": [["Nb", "4g", 0.1772, 0.6772, 0], ["Mo", "2a", 0, 0, 0], ["Ru", "2c", 0, 0.5, 0.5], ["Ru", "8j", 0.071, 0.2192, 0.5], ["B", "4g", 0.379, 0.879, 0]], "relaxed_in": "r²SCAN", "before_relaxation": {"source": "a calculated one from the Alexandria database", "space_group": "P4/mbm", "cell": {"a": 9.521, "c": 2.953}, "sites": [["Nb", "4g", 0.1774, 0.6774, 0], ["Mo", "2a", 0, 0, 0], ["Ru", "2c", 0, 0.5, 0.5], ["Ru", "8j", 0.0702, 0.2198, 0.5], ["B", "4g", 0.3791, 0.8791, 0]]}}, "values": {"formation_energy_eV_per_atom": -0.422, "energy_above_hull_meV_per_atom": 1, "cohesive_energy_eV_per_atom": 6.66, "band_gap_eV": 0.0, "states_at_fermi_level_per_eV_per_atom": 0.28, "unenhanced_sommerfeld_coefficient_mJ_per_K2_per_mol_of_atoms": 0.66, "density_g_per_cm3": 10.27, "volume_Å3_per_atom": 13.08, "magnetic_order": "none", "dimensions_of_bonding": 3, "is_polar": false, "nearest_neighbours_Å": {"Ru–B": 2.16, "Mo–Ru": 2.62, "Nb–B": 2.69}, "neighbours": {"Nb": "3 B (1 at 2.69 and 2 at 2.86 Å), 10 Ru (2 at 2.78, 4 at 2.82 and 4 at 2.93 Å), 2 Nb at 2.94 Å and 2 Mo at 3.48 Å", "Mo": "8 Ru at 2.62 Å, 2 Mo at 2.94 Å and 4 Nb at 3.48 Å", "Ru1": "4 B at 2.18 Å, 6 Ru (4 at 2.73 and 2 at 2.94 Å) and 4 Nb at 2.78 Å", "Ru2": "2 B at 2.16 Å (86° apart), 2 Mo at 2.62 Å, 6 Ru at 2.73 to 3.08 Å and 4 Nb (2 at 2.82 and 2 at 2.93 Å)", "B": "6 Ru (4 at 2.16 and 2 at 2.18 Å) and 3 Nb (1 at 2.69 and 2 at 2.86 Å)"}, "lowest_mixture_of_other_formulas": [{"formula": "Nb3Ru5B2", "space_group": "P4/mbm", "share_of_atoms": 0.667, "formation_energy_eV_per_atom": -0.517, "structure_is_from": "the Materials Project"}, {"formula": "MoB", "space_group": "I4_1/amd", "share_of_atoms": 0.133, "formation_energy_eV_per_atom": -0.525, "structure_is_from": "the Materials Project"}, {"formula": "MoRu7", "space_group": "P-3m1", "share_of_atoms": 0.133, "formation_energy_eV_per_atom": -0.035, "structure_is_from": "our own calculations"}, {"formula": "MoRu3", "space_group": "P6_3/mmc", "share_of_atoms": 0.067, "formation_energy_eV_per_atom": -0.05, "structure_is_from": "the Materials Project"}], "energy_above_that_mixture_meV_per_atom": 1}, "notes_on_the_results": {"notes": ["The formation energy is relative to bcc Nb, bcc Mo, hcp Ru and α-rhombohedral B.", "No lower state came from starting with parallel or opposed spins.", "Its electrons could fill whole bands, but these overlap the next by at least 1.45 eV."]}, "run_times": {"relaxation_and_ground_state": ["The learned potential PET-MAD, first guess at the structure, which DFT may not use (20 atoms): 13 s on 4 vCPUs (Intel Xeon).", "r²SCAN single point, 7 runs (20 atoms): from 19 s (126 k-points, light settings) to 53 s (126 k-points, spin-polarised, light settings) on 4 vCPUs, summing to 4.0 min.", "r²SCAN single point, 5 runs: from 7 s (20 atoms, 126 k-points, spin-polarised, light settings) to 31 s (40 atoms, 72 k-points, spin-polarised, light settings) on 16 vCPUs, summing to 89 s.", "r²SCAN relaxation (20 atoms, 144 k-points, 5 steps): 9 s on 16 vCPUs (AMD EPYC).", "r²SCAN single point with band energies (20 atoms, 162 k-points, bands at 114 k-points): 11 s on 16 vCPUs (AMD EPYC).", "Together these used 46 vCPU-minutes."]}}